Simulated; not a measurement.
{"formula": "InBr3", "space_group": "C2/m", "property": "relaxed structure and ground state", "method": {"name": "rev-vdW-DF2", "program": "VASP 6.6.1", "in_general": "The crystal is relaxed with density functional theory in VASP, a plane-wave PAW code, using rev-vdW-DF2, a nonlocal van der Waals functional, with spin. DFT starts from a learned potential's guess (PET-MAD or PET-OMat) where that lies near the starting structure, and from the starting structure too where the guess goes far. A few collinear magnetic orders are tried wherever a moment survives, and the relaxation keeps the starting symmetry unless such an order lowers it. All this is at 0 K, for perfectly ordered crystals, without zero-point energy, spin–orbit coupling or a Hubbard U. VASP gives the energies, forces and stresses, and our own optimiser moves the atoms and the cell, with the stress corrected for the finite cutoff."}, "structure": {"cell": {"a": 6.77, "b": 11.719, "c": 6.705, "beta": 109.16}, "sites": [["In", "4g", 0, 0.1666, 0], ["Br", "4i", 0.2336, 0, 0.2494], ["Br", "8j", 0.2477, 0.1723, 0.754]], "relaxed_in": "rev-vdW-DF2", "starting_structure": "a measured one from the Crystallography Open Database", "before_relaxation": {"space_group": "C2/m", "cell": {"a": 6.646, "b": 11.641, "c": 6.633, "beta": 108.99}, "sites": [["In", "4g", 0, 0.1666, 0], ["Br", "4i", 0.2309, 0, 0.2462], ["Br", "8j", 0.2466, 0.1746, 0.7579]]}}, "values": {"volume_Å3_per_atom": 31.4, "density_g_per_cm3": 4.69, "formation_energy_eV_per_atom": -0.822, "band_gap_eV": 2.22, "least_direct_gap_eV": 2.32, "magnetic_order": "none"}, "measured": ["Measured at an unlisted temperature: a = 6.646 Å, b = 11.641 Å, c = 6.633 Å and β = 108.99° (Staffel and Meyer, Zeitschrift für anorganische und allgemeine Chemie 563, 27, 1988; COD 1539511). The relaxed volume is 3.6% larger. In the measured cell, the relaxed fractional coordinates put every atom within 0.04 Å of its measured place."], "notes_on_the_results": {"notes": ["Relaxed InBr₃: space group C2/m, 8 atoms in the primitive cell, 31.40 Å³ per atom, 4.69 g/cm³", "Neighbours: In has 6 Br (4 at 2.71 and 2 at 2.72 Å) [InBr₆ octahedron]. Br1 has 2 In at 2.72 Å (92° apart). Br2 has 2 In at 2.71 Å (92° apart). The shortest In–In distance is 3.90 Å.", "The strongest bonds, judged by their lengths, form layers, and the shortest contact between those is Br–Br at 3.87 Å.", "Formation energy: −0.822 eV per atom, from tetragonal In (space group I4/mmm) and solid Br₂ (space group Cmce).", "Magnetism: no moments survive from a start with parallel spins.", "Band gap (rev-vdW-DF2): 2.22 eV, indirect, from the zone-boundary point k = (0, 1, 0) to Γ. The least direct gap is 2.32 eV, at Γ. Here k is in the reciprocal axes of the conventional cell."]}, "run_times": {"this_calculation": ["VASP, rev-vdW-DF2 single point (8 atoms, 3×3×3 k-mesh, spin-polarised, light settings): 87 s on 16 vCPUs (AMD EPYC).", "The learned potential PET-OMat, finite-difference Hessian to precondition DFT's relaxation, 2 runs (8 atoms): 8 to 11 s each on 4 vCPUs (AMD EPYC).", "VASP, rev-vdW-DF2 relaxation, 2 runs (8 atoms): 73 s (3×3×3 k-mesh, 5 steps) and 2.5 min (100 k-points, 3 steps) on 16 vCPUs (AMD EPYC).", "VASP, rev-vdW-DF2 single point with band energies (8 atoms, 36 k-points, bands at 79 k-points): 96 s on 16 vCPUs (Intel Xeon).", "Together these used 1.8 vCPU-hours."]}}